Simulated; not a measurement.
{"formula": "LiOH", "space_group": "P4/nmm", "property": "relaxed structure and ground state", "method": {"name": "r²SCANh", "program": "dft", "in_general": "The crystal is relaxed with density functional theory in a plane-wave PAW code, using r²SCANh, a hybrid of r²SCAN with a tenth of exact exchange, with spin. DFT starts from a learned potential's guess (PET-MAD or PET-OMat) where that lies near the starting structure, and from the starting structure too where the guess goes far. A few collinear magnetic orders are tried wherever a moment survives, and the relaxation keeps the starting symmetry unless such an order lowers it. All this is at 0 K, for perfectly ordered crystals, without zero-point energy, spin–orbit coupling, a Hubbard U or long-range dispersion forces. Here r²SCAN relaxes each crystal first and searches its magnetic orders. r²SCANh then relaxes it again on a coarser k-mesh, and its energy is corrected to the usual mesh by the change that r²SCAN shows between the two. That leaves an error of about 2 meV per atom in an insulator, and up to 20 in a metal. Where both functionals give a crystal no moments and a gap of over 0.15 eV, and r²SCAN shows that the coarser mesh displaces its structure, that is corrected in the same way."}, "values": {"volume_Å3_per_atom": 8.76, "density_g_per_cm3": 1.51, "formation_energy_eV_per_atom": -1.655, "band_gap_eV": 5.79, "least_direct_gap_eV": 5.79, "magnetic_order": "none"}, "structure": {"origin_choice": 2, "cell": {"a": 3.5, "c": 4.292}, "sites": [["Li", "2a", 0.75, 0.25, 0], ["O", "2c", 0.25, 0.25, 0.197], ["H", "2c", 0.25, 0.25, 0.4199]], "relaxed_in": "r²SCANh", "starting_structure": "a measured one from the Crystallography Open Database", "before_relaxation": {"space_group": "P4/nmm", "origin_choice": 2, "cell": {"a": 3.546, "c": 4.334}, "sites": [["Li", "2a", 0.75, 0.25, 0], ["O", "2c", 0.25, 0.25, 0.1941], ["H", "2c", 0.25, 0.25, 0.4072]]}}, "measured": ["Measured at an unlisted temperature: a = 3.546 Å and c = 4.334 Å (Wyckoff, Crystal Structures, volume 1, 1963; COD 9008958). The relaxed volume is 3.5% smaller. In the measured cell, the relaxed fractional coordinates put every atom within 0.06 Å of its measured place."], "notes_on_the_results": {"notes": ["Relaxed LiOH: space group P4/nmm, 6 atoms in the primitive cell, 8.76 Å³ per atom, 1.51 g/cm³", "Neighbours: Li has 4 O at 1.94 Å [LiO₄, with angles of 101 and 128°]. O has 1 H at 0.96 Å and 4 Li at 1.94 Å. H has 1 O at 0.96 Å, and faces 4 O at 2.97 Å (O–H···O 124°, beyond van der Waals contact). The shortest Li–Li distance is 2.48 Å.", "The strongest bonds, judged by their lengths, form layers, and the shortest contact between those is H–H at 2.57 Å. Between atoms other than H it is O–O at 3.59 Å.", "Formation energy: −1.655 eV per atom, from bcc Li (space group Im-3m), O₂ molecules and H₂ molecules.", "Magnetism: no moments.", "r²SCAN had relaxed the crystal to 8.79 Å³ per atom.", "Band gap (r²SCANh): 5.79 eV, direct, at Γ. On this structure r²SCAN's gap is 4.88 eV, and direct."]}, "run_times": {"this_calculation": ["r²SCAN single point, 3 runs (6 atoms): from 2 s (64 k-points) to 3 s (720 k-points) on 4 vCPUs (AMD EPYC), summing to 8 s.", "r²SCAN relaxation, 2 runs (6 atoms): 3 s (720 k-points, 2 steps) and 4 s (192 k-points, 9 steps) on 4 vCPUs (AMD EPYC).", "r²SCANh relaxation (6 atoms, 64 k-points, 7 steps): 11 s on 16 vCPUs (Intel Xeon).", "r²SCAN single point with band energies, 2 runs (6 atoms, 192 k-points): 2 s (bands at 3 k-points) and 3 s (bands at 123 k-points) on 4 vCPUs (AMD EPYC).", "r²SCANh single point (6 atoms, 108 k-points): 5 s on 16 vCPUs (Intel Xeon).", "Together these used 5.6 vCPU-minutes."]}}